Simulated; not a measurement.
{"formula": "C10H20CuN2O4", "space_group": "P1", "property": "relaxed structure and formation energy", "method": {"name": "r²SCAN+rVV10", "program": "dft", "known_error": "On molecular and organic crystals with hydrogen in our tests, none with a Hubbard U, it put 14 formation energies 0.1 eV per atom below their measured enthalpies, and made volumes 5% too small, on average. Its competing phases and elements may have used any of our builds. Put on one zero, their energies agreed within 0.13 meV per atom in nine of ten, but about one magnetic run in fifty ended in another state."}, "notes": ["The hull is built from a list of measured and predicted phases of these elements, in the same method. Most of those were relaxed by a learned potential and then loosely by DFT, which in a few left the potential's cell as it was.", "In our tests the cohesive energies of 22 transition metals missed by 0.4 eV per atom on average, and a compound carries its elements' errors in proportion.", "The formation energy leaves out zero-point energy, which matters with so much hydrogen, and in our tests those of compounds rich in N–H bonds lay 0.06 to 0.19 eV per atom below their measured enthalpies.", "The cohesive energy is relative to free atoms, and not to free molecules.", "An organic compound can lie far above the hull and still keep, since its bonds change only over high barriers.", "The groups are judged by their atoms' distances, and leave out bonds to metals.", "A label such as N1 counts that element's sites, in the structure's order.", "The formation energy is relative to N₂ molecules, H₂ molecules, fcc Cu, graphite and O₂ molecules.", "Our list of phases has no other structure of this formula, so none was compared.", "r²SCAN binds monovalent Cu in oxides too weakly against divalent Cu and the metal, by about 0.1 eV for each Cu atom in our test against measurement. So it makes Cu₂O unstable against CuO and Cu, though the real one is stable.", "Without a U, the gap in r²SCAN+rVV10 of a compound with moments on an open d shell can be several times too narrow.", "r²SCAN+rVV10 can choose the wrong magnetic order, or give one to a crystal that really has none."], "caution": "Some of these results are doubtful; see the notes after them.", "values": {"formation_energy_eV_per_atom": -0.385, "energy_above_hull_meV_per_atom": 96, "cohesive_energy_eV_per_atom": 4.41, "band_gap_eV": 1.78, "gap_is_direct": false, "least_direct_gap_eV": 2.45, "density_g_per_cm3": 1.72, "volume_Å3_per_atom": 7.73, "magnetic_order": "ferromagnetic", "kind_of_order_is_decided_in_this_method": false, "net_moment_μB_per_formula_unit": 1.0, "covalent_groups_of_non_metals_per_formula_unit": {"C5H10NO2": 2}, "dimensions_of_bonding": 0, "is_polar": true, "nearest_neighbours_Å": {"N–H": 1.02, "H–C": 1.09, "C–O": 1.24, "Cu–O": 1.93}, "neighbours": {"N1 and N2": "2 H at 1.02 Å (105 to 106° apart), 1 C at 1.48 Å and 1 Cu at 1.98 to 2.00 Å (C–N–Cu 105 to 109°)", "H1, H3, H5, H6, H7, H8, H10, H11, H12, H13, H14, H15, H16, H17, H18 and H20": "1 C at 1.09 to 1.10 Å", "H2, H4, H9 and H19": "1 N at 1.02 Å, facing 1 O at 2.09 to 2.24 Å (N–H···O 131 to 159°)", "Cu": "4 O (2 at 1.93 to 1.95 and 2 at 2.59 to 2.74 Å) and 2 N at 1.98 and 2.00 Å", "C1, C2, C6 and C8": "3 H at 1.09 to 1.10 Å and 1 C at 1.53 Å", "C3 and C9": "1 H at 1.10 Å, 1 N at 1.48 Å and 2 C at 1.53 to 1.54 Å", "C4 and C10": "1 H at 1.10 Å and 3 C at 1.53 to 1.54 Å", "C5 and C7": "2 O at 1.24 to 1.29 Å (123° apart) and 1 C at 1.53 to 1.54 Å", "O1 and O4": "1 C at 1.24 Å and 1 Cu at 2.59 to 2.74 Å (C–O–Cu 97 to 100°)", "O2 and O3": "1 C at 1.29 Å and 1 Cu at 1.93 to 1.95 Å (C–O–Cu 114 to 115°)"}, "shortest_distances_of_other_pairs_Å": {"Cu–C": 2.74}, "lowest_mixture_of_other_formulas": [{"formula": "NH3·H2O", "space_group": "Pbca", "share_of_atoms": 0.378, "formation_energy_eV_per_atom": -0.675}, {"formula": "C", "share_of_atoms": 0.23}, {"formula": "CH4", "space_group": "I-43m", "share_of_atoms": 0.203, "formation_energy_eV_per_atom": -0.258, "structure_is_from": "the Materials Project"}, {"formula": "H2O", "space_group": "R-3", "share_of_atoms": 0.162, "formation_energy_eV_per_atom": -1.067, "structure_is_from": "the Materials Project"}, {"formula": "Cu", "share_of_atoms": 0.027}], "energy_above_that_mixture_meV_per_atom": 96}, "measured": ["Measured at 295 K: a = 4.905 Å, b = 5.242 Å, c = 12.213 Å, α = 79.36°, β = 89.84° and γ = 79.42° (Inorganic Chemistry, 2011; COD 4324890). The relaxed volume is 5.6% smaller. In the measured cell, the relaxed fractional coordinates put every atom but H within 0.10 Å of its measured place, and every H within 0.26 Å. A measured place of H is often rough, above all where it was found with X-rays, which hardly see H and put it too near the atom that it is bonded to.", "Measured: volume 8.20 Å³/atom (295 K, diffraction)."], "structure": {"cell": {"a": 4.801, "b": 5.146, "c": 11.941, "alpha": 80.03, "beta": 90.92, "gamma": 80.34}, "sites": [["N", "1a", -0.0048, 0.0004, -0.0007], ["N", "1a", 0.2357, 0.6142, 0.7972], ["H", "1a", 0.1073, 0.2383, 0.1771], ["H", "1a", 0.0728, 0.7657, 0.766], ["H", "1a", 0.1259, 0.8647, 0.5288], ["H", "1a", 0.1501, 0.8457, 0.0353], ["H", "1a", 0.2097, 0.8305, 0.3303], ["H", "1a", 0.2202, 0.0378, 0.6342], ["H", "1a", 0.2148, 0.4193, 0.6604], ["H", "1a", 0.273, 0.7435, 0.1957], ["H", "1a", 0.3753, 0.6989, 0.839], ["H", "1a", 0.4002, 0.0555, 0.5059], ["H", "1a", 0.4638, 0.486, 0.4749], ["H", "1a", 0.5886, 0.0776, 0.2996], ["H", "1a", 0.634, 0.4097, 0.25], ["H", "1a", 0.6936, 0.7373, 0.6641], ["H", "1a", 0.6368, 0.9708, 0.0994], ["H", "1a", 0.7365, 0.6772, 0.4622], ["H", "1a", 0.7902, 0.358, 0.5518], ["H", "1a", 0.862, 0.2069, 0.3606], ["H", "1a", 0.881, 0.9228, 0.9442], ["H", "1a", 0.9609, 0.6834, 0.2636], ["Cu", "1a", 0.1225, 0.3108, 0.9044], ["C", "1a", 0.1087, 0.8248, 0.2484], ["C", "1a", 0.3051, 0.9238, 0.5701], ["C", "1a", 0.3803, 0.4886, 0.7062], ["C", "1a", 0.5206, 0.6756, 0.6198], ["C", "1a", 0.5724, 0.2332, 0.7687], ["C", "1a", 0.6369, 0.5392, 0.5222], ["C", "1a", 0.6476, 0.3797, 0.0277], ["C", "1a", 0.747, 0.2073, 0.2809], ["C", "1a", 0.798, 0.0989, 0.0824], ["C", "1a", 0.9526, 0.1041, 0.1959], ["O", "1a", 0.4093, 0.4696, 0.0571], ["O", "1a", 0.4599, 0.1056, 0.8536], ["O", "1a", 0.7802, 0.5117, 0.951], ["O", "1a", 0.8144, 0.1571, 0.7397]], "relaxed_in": "r²SCAN+rVV10", "before_relaxation": {"source": "a measured one from the Crystallography Open Database", "space_group": "P1", "cell": {"a": 4.905, "b": 5.242, "c": 12.213, "alpha": 79.36, "beta": 89.84, "gamma": 79.42}, "sites": [["N", "1a", 0, 0, 0], ["N", "1a", 0.2289, 0.6096, 0.7985], ["H", "1a", 0.0909, 0.2183, 0.1754], ["H", "1a", 0.0988, 0.7608, 0.7708], ["H", "1a", 0.1448, 0.8612, 0.542], ["H", "1a", 0.1628, 0.8798, 0.0278], ["H", "1a", 0.1994, 0.8386, 0.3139], ["H", "1a", 0.2336, 0.0117, 0.6316], ["H", "1a", 0.2384, 0.4256, 0.6684], ["H", "1a", 0.2417, 0.7628, 0.1959], ["H", "1a", 0.3438, 0.7008, 0.8318], ["H", "1a", 0.3825, 0.025, 0.5175], ["H", "1a", 0.4862, 0.5005, 0.4864], ["H", "1a", 0.6167, 0.1016, 0.292], ["H", "1a", 0.6621, 0.3881, 0.2425], ["H", "1a", 0.6622, 0.7256, 0.6618], ["H", "1a", 0.6674, 0.9814, 0.0976], ["H", "1a", 0.7381, 0.6473, 0.4828], ["H", "1a", 0.7542, 0.3706, 0.5603], ["H", "1a", 0.853, 0.2151, 0.3417], ["H", "1a", 0.8728, 0.9648, 0.9498], ["H", "1a", 0.9767, 0.7119, 0.2622], ["Cu", "1a", 0.1242, 0.3074, 0.9066], ["C", "1a", 0.1071, 0.8287, 0.246], ["C", "1a", 0.2984, 0.9148, 0.5742], ["C", "1a", 0.3776, 0.4864, 0.7094], ["C", "1a", 0.5127, 0.6699, 0.6244], ["C", "1a", 0.5708, 0.2345, 0.7736], ["C", "1a", 0.6341, 0.5344, 0.5297], ["C", "1a", 0.6532, 0.3743, 0.0274], ["C", "1a", 0.7529, 0.212, 0.2747], ["C", "1a", 0.8036, 0.0977, 0.082], ["C", "1a", 0.9543, 0.1027, 0.1921], ["O", "1a", 0.4165, 0.4578, 0.0535], ["O", "1a", 0.4583, 0.1079, 0.8555], ["O", "1a", 0.7866, 0.5062, 0.9535], ["O", "1a", 0.8114, 0.1641, 0.7465]]}}, "notes_on_the_results": {"notes": ["DFT reaches this structure both by itself and after a learned potential has taken the relaxation's first steps. No distortion of lower symmetry was looked for, except any that an order of spins or orbitals brings, so the crystal may be unstable against one.", "Another state ties with parallel spins, which are shown by convention.", "The lowest orders that were compared lie within 1 meV per magnetic atom of each other, so in this method the crystal would order only below about 10 K, if at all, unless other pairs of spins couple more strongly.", "Its volume ends 6% smaller than in the measured structure from which it began. The calculation leaves out thermal and zero-point expansion.", "The strongest bonds, judged by their lengths, form separate CuC₁₀O₄N₂H₂₀ groups, and the shortest contact between those is H–H at 2.04 Å. Between atoms other than H it is Cu–O at 2.59 Å.", "The magnetic order is undecided, since the lowest states are too close to rank with confidence.", "The gap depends on the order: in r²SCAN+rVV10 and on the same k-points, another state, with opposed spins and no net moment, has a gap that is 0.11 eV wider.", "The band gap runs from the top of the valence bands at the zone-boundary point k = (0.5, 0, 0) in the majority spin to the bottom of the conduction bands at the zone-boundary point k = (0.5, 0.5, 0.5) in the other. The least direct gap within one spin lies at the zone-boundary point k = (0, 0.5, 0). Here k is in the reciprocal axes of the conventional cell."]}, "run_times": {"relaxation_and_ground_state": ["The learned potential PET-MAD, first guess at the structure, which DFT may not use (37 atoms): 31 s on 4 vCPUs (AMD EPYC).", "r²SCAN+rVV10 single point, 15 runs: from 11 s (37 atoms, 24 k-points, light settings) to 26 s (74 atoms, 18 k-points, spin-polarised, light settings) on 16 vCPUs (Intel Xeon), summing to 4.3 min.", "r²SCAN+rVV10 relaxation, 5 runs (spin-polarised): from 29 s (37 atoms, 24 k-points, 9 steps) to 1.9 min (74 atoms, 84 k-points, 2 steps) on 16 vCPUs (Intel Xeon), summing to 6.4 min.", "r²SCAN+rVV10 single point with band energies, 2 runs (37 atoms, 168 k-points, spin-polarised): 75 s (bands at 36 k-points) and 93 s (bands at 133 k-points) on 16 vCPUs (Intel Xeon).", "Together these used 3.6 vCPU-hours."]}}